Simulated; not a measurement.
{"formula": "AgAlS2", "space_group": "I-42d", "property": "an insulator's gap by self-consistent GW, the same whatever the starting functional", "method": {"name": "QSGW, starting from the crystal as relaxed in r²SCAN", "program": "VASP 6.6.1; our DFT code", "as_run": ["QSGW, by VASP on top of our DFT code's G₀W₀, on the structure that r²SCAN relaxed in our DFT code, without spin–orbit coupling or phonons. Starting from HSE06, the levels and orbitals are iterated in both G and the screening."], "by_quantity": ["band gap, least direct gap: QSGW"], "in_general": "Quasiparticle self-consistent GW iterates the levels and orbitals until they reproduce themselves, so it doesn't depend on the starting functional. Its screening lacks the attraction between electrons and holes and is too weak, so its gaps were 0.55 eV wider than measured ones on average over 154 crystals (Großmann and colleagues, 2025). Spin–orbit coupling and phonons, which both narrow gaps, are left out. Our DFT code calculates the first step and VASP the further cycles. Our own scripts extrapolate the first step in plane waves and k-points, add the cycles' change, corrected for their coarse mesh, and interpolate onto denser bands."}, "notes": ["QSGW, by VASP on top of our DFT code's G₀W₀, on the structure that r²SCAN relaxed in our DFT code, without spin–orbit coupling or phonons. Starting from HSE06, the levels and orbitals are iterated in both G and the screening."], "caution": "Some of these results are doubtful; see the notes after them.", "values": {"band_gap_by_QSGW_in_eV": 4.14, "least_direct_gap_by_QSGW_in_eV": 4.14}, "structure": {"cell": {"a": 5.732, "c": 10.34}, "sites": [["Ag", "4a", 0, 0, 0], ["Al", "4b", 0, 0, 0.5], ["S", "8d", 0.2953, 0.25, 0.125]], "relaxed_in": "r²SCAN", "starting_structure": "a measured one from the Crystallography Open Database"}, "notes_on_the_results": {"notes": ["Band gap by QSGW: 4.14 eV, direct, at Γ. Other k-points, in another valley or along a flat band, lie so near an edge in energy that whether the gap is direct is too close to tell. Taken at face value, the valence band is about as high at a point near k = (0.57, 0, 0) as at Γ. Here k is in the reciprocal axes of the conventional cell.", "Between the two edge states HSE06 gives a gap of 3.17 eV, one step of GW from it gives 3.72 and QSGW gives 4.14."], "on_the_method": {"caveats": ["The numerical error is about ±0.09 eV, its largest part from the first step's extrapolations."], "uncertainty_of_the_calculation": {"band gap": "0.09 eV"}}}, "run_times": {"this_calculation": ["Our DFT code, G₀W₀@HSE06 quasiparticle energies with their ground state, 2 runs (8 atoms, 420 bands, 100 eV screening cutoff): 39 s (16 k-points) and 76 s (32 k-points) on 4 vCPUs (Intel Xeon).", "Our DFT code, G₀W₀@r²SCAN quasiparticle energies with their ground state, 4 runs (8 atoms, 4 k-points): from 7 s (420 bands, 100 eV screening cutoff) to 50 s (1,659 bands, 260 eV screening cutoff) on 4 vCPUs (Intel Xeon), summing to 88 s.", "Our DFT code, r²SCAN single point with band energies (8 atoms, 75 k-points, bands at 5 k-points): 7 s on 4 vCPUs (Intel Xeon)."]}}